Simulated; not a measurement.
{"formula": "Cu(IO3)2·2H2O", "space_group": "P2_1/c", "property": "band gap", "method": {"name": "HSE06, without phonons or spin–orbit coupling, but for the values that name the coupling", "program": "dft", "known_error": "In our tests on nine magnetic oxides of copper, HSE06's gap was always wider than the measured one, by 1.4 eV on average."}, "notes": ["HSE06's band edges were sought on its k-mesh, at points where the ground state's bands lie at or near their edges, and where its own levels pointed to a narrower gap. So a place that symmetry doesn't fix is usually taken from those bands, and is only rough.", "Excitations within a partly filled d shell can absorb light far below this gap.", "That is with the moments along c, and is only an estimate, since a magnet's band edges may be other states in the two methods.", "Coordinates of k are in the reciprocal axes of the conventional cell.", "The remaining notes are on the crystal's structure and ground state.", "r²SCAN+rVV10 can choose the wrong magnetic order, or give one to a crystal that really has none."], "caution": "The crystal's structure or ground state is in some doubt; see the notes after the results.", "structure": {"cell": {"a": 6.658, "b": 4.66, "c": 11.198, "beta": 103.77}, "sites": [["Cu", "2a", 0, 0, 0], ["H", "4e", 0.1818, 0.0803, 0.428], ["H", "4e", 0.3432, 0.2344, 0.54], ["I", "4e", 0.2612, 0.6243, 0.2666], ["O", "4e", 0.0704, 0.6945, 0.8348], ["O", "4e", 0.2113, 0.7131, 0.6148], ["O", "4e", 0.2245, 0.2317, 0.9676], ["O", "4e", 0.4781, 0.6511, 0.8408]], "relaxed_in": "r²SCAN+rVV10", "starting_structure": "a measured one from the Crystallography Open Database"}, "values": {"band_gap_eV": 4.04, "gap_type": "indirect", "valence_top_at": "near k = (0.5, 0.2, −0.5)", "conduction_bottom_at": "zone-boundary point k = (0.5, 0.5, −0.5)", "least_direct_gap_eV": 4.08, "least_direct_gap_at": "zone-boundary point k = (0.5, 0.5, −0.5)", "band_gap_with_spin_orbit_eV": 4.01, "sizes_of_the_largest_moments_within_atomic_spheres_μB": {"Cu": 0.79}}, "ground_state": {"method": "r²SCAN+rVV10", "program": "dft", "energy_above_hull_meV_per_atom": 0, "band_gap_eV": 1.59, "band_gap_with_spin_orbit_eV": 1.56, "magnetic_order": "antiferromagnetic", "kind_of_order_is_decided_in_this_method": false}, "notes_on_the_results": {"notes": ["The gap with spin–orbit coupling is HSE06's, less the 0.03 eV that the coupling takes from the gap in r²SCAN+rVV10 on this structure.", "The remaining notes are on the crystal's structure and ground state.", "The magnetic order is undecided, since the lowest states are too close to rank with confidence.", "The gap depends on the order: in r²SCAN+rVV10 and on the same k-points, another state, with a net moment of 1.0 μB per formula unit, has a gap that is 0.09 eV narrower."]}, "run_times": {"this_property": ["HSE06 single point with band energies (30 atoms, 30 k-points, bands at 6 k-points, spin-polarised): 97 s on 16 vCPUs (AMD EPYC)."]}}